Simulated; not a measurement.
{"fragment": "H", "formula": "H", "covered_by": "PF3*, 3 in the cell, or 2.9 a nm²", "face": "δ-Ni₂Si(100)", "about": "Part of a network of reactions for the thermal atomic layer deposition of Ni2Si on itself. The slab was cut from the crystal at rev-vdW-DF2's lattice (a = 5.016, b = 3.715, c = 7.040 Å), and is 6.9 Å thick, with its lowest 44% of atoms held and Ni outermost. In rev-vdW-DF2 it had the lowest surface energy, by only 1 to 3%, of 57 endings of 9 low-index faces that aren't polar, each in its smallest cell, at chemical potentials midway between those of the film's equilibria with its two neighbouring solids. In rev-vdW-DF2's tests of this slab with Cl, CO and an adatom, a finer k-mesh than the energies' moved an energy of adsorption by up to 0.007 eV (0.5%), a wider cell (where the site was the same) by 0.009 eV (0.7%), and more held layers by 0.07 eV (5.0%), where the percentages are of those energies' mean size. The film is taken to be this form of the crystal, though it may grow in another, or be amorphous.", "method": "Plane-wave PAW DFT in our DFT code. rev-vdW-DF2 made the structures and vibrations, from starts that learned potentials proposed, and r²SCAN+rVV10, optB88-vdW and RPBE are single points on those structures. optB88-vdW is close kin to rev-vdW-DF2, so their agreement shows little. RPBE has no dispersion, so it binds large fragments too weakly, to the slab and to each other. A star marks what is adsorbed. Energies are electronic, with no zero-point energy unless they say so. PET-MAD ran with D3 dispersion. The slab is Ni48Si24, with its lowest 32 atoms held, in a cell of 1.05 nm² by 22.5 Å, with a dipole correction. Its k-mesh is 2×2 shifted for structures and 3×3 for energies, which are extrapolated from a Gaussian smearing of 0.2 eV. Each energy had a search for lower electronic states. rev-vdW-DF2's also tested for a magnet, and the other methods have spin only where it found one. In a bond or a structure the slab's atoms are marked (s) and the layer's (l), and z is from the slab's highest atom under the layer alone. Atoms count as bonded within 1.22 times the sum of their covalent radii plus 0.1 Å, and hollows of different stacking aren't told apart. Wavenumbers are with the slab held still, so by the reduced mass the stretch of a bond to one of its atoms is too low, by up to about half where that atom is much the lighter. The layer is held still too, so the stretch of a heavy atom's bond to one of its light atoms can be several times too low. The layer's copies are spectators, and whatever the equation names is added to them. Every structure has that same count, which stay whole on the slab but are arranged anew, and its energy is taken against the layer alone, as its own search arranged it, which needn't be the lowest way. What is added can squeeze the spectators into the rest of a small cell, which can cost more than on a wide face at this coverage. Only a metal atom that is added, bare or in a complex, may bond to spectators, and not if one of its ligands is their like. Any other bond to one counts as another species, and so as another step. Whether such a layer would form, or last at a process's temperature, isn't tested here.", "the_layer_alone_in_rev-vdW-DF2": {"copies_by_their_bonds": {"P to 1 Ni": 3}}, "known_errors": ["Against 9 binding energies of H, O and small molecules on Ru, Rh and Ir, derived from measurements, the mean absolute error was 0.33 eV (29% of the mean size) in rev-vdW-DF2, 0.49 (43%) in r²SCAN+rVV10, 0.33 (29%) in optB88-vdW and 0.29 (25%) in RPBE. In rev-vdW-DF2, all of them were too strong. RPBE's error is mostly that of NH₃ and two alkanes, which it binds too weakly or not at all. In rev-vdW-DF2, 7 differences between them of over 0.2 eV (0.61 on average) were 25% off, and 100% had the right sign. So rev-vdW-DF2 missed our pass mark (0.2 eV and 25%, with differences under 50% off and 85% right in sign). Trends between faces are barely tested. No measured case had a halogen, a precursor or a large ligand, or was on Mo or a compound.", "That check is of clean faces. Among spectators only two values were checked, water's binding among O on Ru and CO's barrier to burning among O on Rh (with 0.44 of a layer, against the measured 0.5), and the mean absolute error was 0.18 eV (20% of the mean size) in rev-vdW-DF2, 0.33 (37%) in r²SCAN+rVV10, 0.18 (21%) in optB88-vdW and 0.27 (30%) in RPBE. These are too few for a pass.", "A lower arrangement may exist. A fragment that is no step's reactant has seldom had such a start.", "Of 161 random states and tops on covered faces, a search twice as long from another seed found one lower by over 0.1 eV for 29 (18%), by 1.12 eV at most, and only a higher one for 25. It found one for 1 of the 2 that had none.", "In 14 random cases with no spin in the narrower cells, VASP's r²SCAN+rVV10 gave the saddles' heights over their two ends within 0.008 eV of this program's on average (1.0% of their mean size), and 0.04 eV at worst."], "search": "The learned potential PET-MAD relaxed 64 starts, and then 32 changes to the lowest. Another learned potential relaxed the lowest again. DFT relaxed 5 of the proposed structures.", "reaction": "0.5 H2(g) → H*", "its_energy_eV": {"covered": {"rev-vdW-DF2": -0.32, "r²SCAN+rVV10": -0.39, "optB88-vdW": -0.28, "RPBE": -0.2, "range": "0.19 eV, 64% of their mean size (0.11 eV without RPBE)", "signs": "agree"}, "clean": {"rev-vdW-DF2": -0.27, "r²SCAN+rVV10": -0.34, "optB88-vdW": -0.22, "RPBE": -0.18}}, "rise_from_the_clean_face_eV": {"rev-vdW-DF2": -0.05, "r²SCAN+rVV10": -0.05, "optB88-vdW": -0.06, "RPBE": -0.02, "range": "0.04 eV, of values near zero (0.01 eV without RPBE)", "signs": "too near zero to tell"}, "in_rev-vdW-DF2": {"bonded": "H to 2 Ni", "bonded_on_the_clean_face": "H to 2 Ni", "bonds_to_the_slab_Å": {"H1–Ni(s)": [1.64, 1.66]}, "bader_charge_e": -0.22, "work_function_eV": {"the_layer_alone": 5.45, "with_it": 5.48}, "wavenumbers_cm-1": "330 1065 1299", "to_the_nearest_spectators_Å": ["H1–P(l) 3.89", "H1–P(l) 3.90", "H1–F(l) 5.04"], "structure_Å": "H1 0.00 0.00 0.79; Ni(s) 0.69 0.73 -0.51; Ni(s) -0.99 -1.04 -0.04; P(l) -3.54 1.07 2.01; P(l) 1.26 -3.48 2.01; F(l) 3.11 3.27 3.02"}, "run_times": ["a search for a fragment's layers with the learned potential PET-MAD (120 atoms): 4,139 s on 16 vCPUs (AMD EPYC).", "anneals by molecular dynamics, and relaxations with a learned potential, and not DFT (84 atoms): 119 s on one shared H100.", "relaxations with a learned potential, and not DFT, 2 runs (84 to 85 atoms): 1 to 2 s each on one shared H100.", "rev-vdW-DF2 relaxation of a slab in our DFT code, 10 runs (84 to 85 atoms): 51 to 197 s each on 16 vCPUs (AMD EPYC, Intel Xeon).", "rev-vdW-DF2 single point on a slab in our DFT code, with a search for lower electronic states, 3 runs (84 to 85 atoms): 38 to 391 s each on 16 vCPUs (AMD EPYC).", "a search for a fragment's poses with the learned potential PET-MAD (73 atoms): 54 s on 16 vCPUs (AMD EPYC).", "a search for a fragment's poses among spectators with the learned potential PET-MAD (85 atoms): 292 s on 16 vCPUs (AMD EPYC).", "r²SCAN+rVV10 single point on a slab in our DFT code, with a search for lower electronic states, 2 runs (84 to 85 atoms): 178 to 184 s each on 16 vCPUs (AMD EPYC).", "optB88-vdW single point on a slab in our DFT code, with a search for lower electronic states, 2 runs (84 to 85 atoms): 66 to 99 s each on 16 vCPUs (AMD EPYC).", "RPBE single point on a slab in our DFT code, with a search for lower electronic states, 2 runs (84 to 85 atoms): 46 to 53 s each on 16 vCPUs (AMD EPYC, Intel Xeon).", "rev-vdW-DF2 force constants of an adsorbate by finite differences in our DFT code (85 atoms): 73 s on 16 vCPUs (AMD EPYC)."]}